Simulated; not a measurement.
{"formula": "SrIr2As2", "space_group": "I4/mmm", "property": "surface energy and work function", "of": {"face": "(0 0 1)", "termination": "half a plane of Sr, with As at 1.68 Å beneath it as cut"}, "method": {"name": "r²SCAN on a slab", "program": "dft", "known_error": "In our r²SCAN tests, work functions were 0.2 eV too low on average and up to 0.7 (37 faces of 16 crystals), and five elements' mean surface energies within 21% of measurement; compounds' are untested."}, "notes": ["Those differ slightly, which adds to the error of any difference between the runs, and can by itself fail a check.", "The surface stress is rough: in our test on one face of a metal, it went from 0.8 to 1.9 N/m with the mesh and the thickness.", "The cut leaves half of one plane on each side, and a face that ends in a whole plane can have very different values.", "The cut breaks 24.3 Sr–As (3.32 Å) bonds per nm², for the two new faces together.", "The slab is bare and stoichiometric. A learned potential (PET-OMat) chose its cut and starting positions, from which r²SCAN relaxed it, with its middle held. A reconstruction may have been missed, and no other thickness was tried.", "The values leave out spin–orbit coupling."], "values": {"surface_energy_J_per_m2": 0.63, "work_function_eV": 1.74, "tensile_surface_stress_averaged_over_directions_N_per_m": 0.6, "outer_atoms_move_out_from_slab_middle_A": {"Sr": -0.52}}, "structure": {"cell": {"a": 4.056, "c": 12.282}, "sites": [["Sr", "2a", 0, 0, 0], ["Ir", "4d", 0, 0.5, 0.25], ["As", "4e", 0, 0, 0.3634]], "relaxed_in": "r²SCAN", "starting_structure": "a calculated one from the Materials Cloud three-dimensional crystals database, as copied in the data set Massive Atomic Diversity", "slab": {"atoms": 30, "thickness_A": 18.4, "surface_cell": {"a": 5.74, "b": 5.74, "gamma": 90.0}}}, "ground_state": {"method": "r²SCAN", "program": "dft", "energy_above_hull_meV_per_atom": 29, "magnetic_order": "none"}, "notes_on_the_results": {"notes": ["Another cut of this face gives 0.65 J/m², as the mean of its two sides.", "The remaining notes are on the crystal's structure and ground state.", "The crystal lies 29 meV per atom above another structure of this formula, one built by analogy with a form of SrIr₂P₂, in space group P3_221."]}, "run_times": {"this_property": ["The learned potential PET-OMat, first guess at the structure, which DFT may not use (5 atoms): 11 s on 4 vCPUs (AMD EPYC).", "The learned potential PET-OMat, screening and relaxations of candidate slabs, 3 runs (at most 112 atoms): from 31 s (1 face) to 1.9 min (12 faces) on 16 vCPUs, summing to 3.9 min.", "r²SCAN relaxation in a fixed cell, 5 runs (cell with vacuum): from 19 s (15 atoms, 81 k-points, 4 steps) to 77 s (25 atoms, 45 k-points, 6 steps) on 16 vCPUs (AMD EPYC), summing to 4.8 min.", "r²SCAN single point, 6 runs: from 20 s (10 atoms, 1,100 k-points) to 81 s (40 atoms, 70 k-points, cell with vacuum) on 16 vCPUs (AMD EPYC), summing to 4.5 min.", "r²SCAN single point, 3 runs (5 atoms): from 36 s (2,156 k-points) to 72 s (2,254 k-points) on 4 vCPUs (AMD EPYC), summing to 2.9 min.", "r²SCAN single point (30 atoms, 100 k-points, cell with vacuum): 99 s on 16 vCPUs (AMD EPYC).", "Together these used 4.1 vCPU-hours.", "These runs were for 5 cuts of its faces together."]}}